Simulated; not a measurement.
{"formula": "RbCl", "space_group": "Fm-3m", "property": "relaxed structure and ground state", "method": {"name": "r²SCAN+rVV10", "program": "dft", "in_general": "The crystal is relaxed with density functional theory in a plane-wave PAW code, using r²SCAN+rVV10, with spin. That is r²SCAN, a meta-GGA functional, with the nonlocal rVV10 term for dispersion forces. DFT starts from a learned potential's guess (PET-MAD or PET-OMat) where that lies near the starting structure, and from the starting structure too where the guess goes far. A few collinear magnetic orders are tried wherever a moment survives, and the relaxation keeps the starting symmetry unless such an order lowers it. All this is at 0 K, for perfectly ordered crystals, without zero-point energy, spin–orbit coupling or a Hubbard U."}, "values": {"volume_Å3_per_atom": 35.08, "density_g_per_cm3": 2.86, "formation_energy_eV_per_atom": -2.277, "cohesive_energy_eV_per_atom": 3.35, "band_gap_eV": 5.53, "least_direct_gap_eV": 5.53, "magnetic_order": "none"}, "structure": {"cell": {"a": 6.547}, "sites": [["Rb", "4a", 0, 0, 0], ["Cl", "4b", 0.5, 0.5, 0.5]], "relaxed_in": "r²SCAN+rVV10", "starting_structure": "a measured one from the Crystallography Open Database", "before_relaxation": {"space_group": "Fm-3m", "cell": {"a": 6.579}, "sites": [["Rb", "4a", 0, 0, 0], ["Cl", "4b", 0.5, 0.5, 0.5]]}}, "measured": ["Measured at an unlisted temperature: a = 6.579 Å (source paper unknown; COD 9009736). That cell is probably in the old kX units, and so may be 0.2% too short. The relaxed volume is 1.4% smaller."], "notes_on_the_results": {"notes": ["Relaxed RbCl: space group Fm-3m, 2 atoms in the primitive cell, 35.08 Å³ per atom, 2.86 g/cm³", "Neighbours: Rb has 6 Cl at 3.27 Å [RbCl₆ octahedron]. Cl has 6 Rb at 3.27 Å.", "Formation energy: −2.277 eV per atom, from bcc Rb (space group Im-3m) and Cl₂ molecules.", "Magnetism: no moments survive from a start with parallel spins.", "Band gap (r²SCAN+rVV10): 5.53 eV, direct, at Γ."]}, "run_times": {"this_calculation": ["r²SCAN+rVV10 single point (2 atoms, 5×5×5 k-mesh, spin-polarised): 6 s on 4 vCPUs (Intel Xeon).", "r²SCAN+rVV10 relaxation, 2 runs (2 atoms): 10 s (8×8×8 k-mesh, 2 steps) and 28 s (5×5×5 k-mesh, 5 steps) on 4 vCPUs (Intel Xeon).", "r²SCAN+rVV10 single point with band energies, 2 runs (2 atoms, 5×5×5 k-mesh): 2 s (bands at 47 k-points) and 2 s (bands at 2 k-points) on 4 vCPUs (Intel Xeon).", "Together these used 3.2 vCPU-minutes."]}}